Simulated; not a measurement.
{"formula": "BeCdGe2P4", "space_group": "I-4", "property": "refractive index and optical absorption", "method": {"name": "r²SCAN by independent particles, moved to HSE06's gap, without excitons, local fields, phonons or spin–orbit coupling", "program": "dft", "known_error": "In our tests on 54 crystals with direct gaps over 1.2 eV, it missed the refractive index measured below the gap by 3% on average, while Abbe numbers were about a quarter too high, and absorption near the edge was often only half the measured."}, "notes": ["The onsets share the error of HSE06's gap. In our tests on 150 semiconductors to which it gave 1 to 4 eV, HSE06 missed the measured gap by 0.3 eV on average, and was up to about 1 eV too narrow in ionic ones.", "The remaining notes are on the crystal's structure and ground state.", "The gap in r²SCAN is typically 20 to 30% too narrow, by our tests."], "caution": "Some of these results are doubtful; see the notes after them.", "structure": {"cell": {"a": 5.444, "c": 10.735}, "sites": [["Be", "2a", 0, 0, 0], ["Cd", "2c", 0, 0.5, 0.25], ["Ge", "2b", 0, 0, 0.5], ["Ge", "2d", 0, 0.5, 0.75], ["P", "8g", 0.2247, 0.2538, 0.8854]], "relaxed_in": "r²SCAN", "starting_structure": "a calculated one from the Open Quantum Materials Database"}, "values": {"refractive_index_at_long_wavelengths": 3.12, "electronic_permittivity": 9.71, "refractive_index_at_589_nm": 3.6, "refractive_index_at_589_nm_by_polarisation": {"across c": 3.57, "along c": 3.65}, "birefringence_at_long_wavelengths": 0.038, "birefringence_at_589_nm": 0.079, "abbe_number": null, "onset_of_direct_absorption_at_1_per_μm_eV": 2.14, "onset_above_band_gap_eV": 0.42, "onset_of_direct_absorption_at_10_per_μm_eV": 2.59, "direct_absorption_at_589_nm_per_μm": 0.78, "efficiency_of_an_ideal_solar_cell_0.5_μm_thick_by_direct_absorption_percent": 15.9}, "ground_state": {"method": "r²SCAN", "program": "dft", "energy_above_hull_meV_per_atom": 44, "magnetic_order": "none"}, "notes_on_the_results": {"notes": ["Every transition is moved up by 0.48 eV, which makes the least direct gap 2.01 eV, as in HSE06. The band gap in HSE06 is 1.72 eV, and without phonons nothing is absorbed between the two.", "The transition across r²SCAN's least direct gap, at Γ, is allowed: its Kane energy 2|p|²/m is 2.08 eV, as a mean over polarisations (3.1 across c and 0.00 along c). That is summed over the 2 transitions within about 0.03 eV of the lowest.", "Some polarisation reaches 1 per μm at 2.09 eV, and at 2.20 eV all of them do, a spread of 0.11 eV. By axis, it is first reached at 2.09 eV across c and 2.20 eV along c.", "Up to 9 eV, the mean ε₂, smoothed, has peaks of 17 at 4.5 eV and 17 at 5.2 eV.", "Light of 589 nm lies above the direct gap, so the index there is the real part of a complex one, which we haven't tested and which can change fast with the wavelength. The mean index rises by 0.4550 from 656 to 486 nm, for an Abbe number of 5.7, which doesn't count, since the crystal absorbs at or near those wavelengths.", "Sunlight (AM1.5G) offers 22.0 mA/cm² above the band gap of 1.72 eV, of which a film 500 nm thick on a mirror, with no reflection at its front, absorbs 12.3 by direct transitions. With only the radiative loss of a perfect absorber with that gap, a film's efficiency would be 15.9%."]}, "run_times": {"this_property": ["HSE06 single point with band energies (8 atoms, 5×5×5 k-mesh, bands at 4 k-points): 32 s on 16 vCPUs (AMD EPYC).", "r²SCAN single point with independent-particle optics, 2 runs (8 atoms, 5×5×5 k-mesh): 11 s (1 k-point for the optics, 14 empty bands) and 79 s (32 empty bands) on 4 vCPUs (AMD EPYC).", "Together these used 15 vCPU-minutes."]}}